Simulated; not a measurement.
{"formula": "Ga2Si2O7", "space_group": "P2_1/c", "property": "quasiparticle band gap", "method": {"name": "G₀W₀ from r²SCAN, without phonons or spin–orbit coupling, but for the values that name the coupling", "program": "dft", "known_error": "In our tests on 11 crystals to which it gave over 7 eV, G₀W₀ from r²SCAN missed the measured band gap by 0.45 eV on average and by up to 0.9, and was too wide in all five oxides and too narrow in three of four fluorides."}, "notes": ["Those differ slightly, which adds to the error of any difference between the runs, and can by itself fail a check.", "For the gap with spin–orbit coupling, each band edge is moved as the coupling moves it in r²SCAN.", "Excitons absorb light below this gap: by some tens of meV in a covalent semiconductor, by up to several tenths of an eV in an oxide, and by 1 to 4 eV where molecular ions or separate groups, such as NO₂⁻ or VO₄³⁻, hold them.", "The DFT code gives the quasiparticle levels, and our own scripts extrapolate them in plane waves and k-points and interpolate them onto a denser mesh of k-points.", "Coordinates of k are in the reciprocal axes of the conventional cell."], "caution": "The crystal's structure or ground state is in some doubt; see the notes after the results.", "values": {"band_gap_eV": 7.1, "gap_type": "indirect", "valence_top_at": "near k = (0.44, 0.37, 0.26)", "conduction_bottom_at": "Γ", "least_direct_gap_eV": 7.2, "least_direct_gap_at": "Γ", "numerical_error_eV": 0.08, "quasiparticle_weight_at_valence_top": 0.8, "quasiparticle_weight_at_conduction_bottom": 0.86, "gap_between_the_same_states_in_r²SCAN_eV": 4.62, "gap_between_the_same_states_with_bare_exchange_eV": 14.8, "band_gap_with_spin_orbit_eV": 7.1, "least_direct_gap_with_spin_orbit_eV": 7.2}, "structure": {"cell": {"a": 4.74, "b": 9.414, "c": 5.525, "beta": 102.31}, "sites": [["Ga", "4e", 0.3486, 0.1823, 0.6462], ["Si", "4e", 0.152, 0.6014, 0.3321], ["O", "2a", 0, 0, 0], ["O", "4e", 0.1029, 0.2091, 0.3102], ["O", "4e", 0.2991, 0.5085, 0.1506], ["O", "4e", 0.4044, 0.7018, 0.502]], "relaxed_in": "r²SCAN", "starting_structure": "a calculated one from the Alexandria database"}, "ground_state": {"method": "r²SCAN", "program": "dft", "energy_above_hull_meV_per_atom": 32, "band_gap_eV": 4.62, "magnetic_order": "none"}, "notes_on_the_results": {"notes": ["On 32 k-points, with the screening and the empty bands cut off at 100 eV, G₀W₀'s gap is an unconverged 6.68 eV. Extrapolating the mesh, from 12 and 32 points, changes that by −0.02 eV. Extrapolating the basis, by runs with harder PAW files and cutoffs of up to 260 eV on a coarser mesh, and by a remainder that is fitted to higher cutoffs in small cells, changes it by +0.44 eV. An edge lies between the mesh's points, where the correction is interpolated. The numerical error is about ±0.08 eV, mostly from the basis.", "Spin–orbit coupling changes r²SCAN's gap by under 0.02 eV.", "The remaining notes are on the crystal's structure and ground state.", "Learned potentials relaxed some other structures of this formula and put them higher, and DFT didn't calculate them, so one may still be lower."]}, "run_times": {"this_property": ["G₀W₀@r²SCAN quasiparticle energies with their ground state, 2 runs (22 atoms, 623 bands, 100 eV screening cutoff): 16 s (4 k-points) and 35 s (12 k-points) on 4 vCPUs (AMD EPYC).", "G₀W₀@r²SCAN quasiparticle energies with their ground state (22 atoms, 32 k-points, 623 bands, 100 eV screening cutoff): 45 s on 16 vCPUs (Intel Xeon).", "G₀W₀@r²SCAN quasiparticle energies with their ground state (22 atoms, 4 k-points, 680 bands, 105 eV screening cutoff): 3.1 min on 4 vCPUs (AMD EPYC).", "G₀W₀@r²SCAN quasiparticle energies with their ground state, 2 runs (22 atoms, 4 k-points): 1.8 min (1,251 bands, 165 eV screening cutoff) and 13 min (2,385 bands, 260 eV screening cutoff) on 16 vCPUs.", "r²SCAN single point with band energies (22 atoms, 40 k-points, bands at 12 k-points): 3 s on one H100 GPU.", "r²SCAN single point with band energies (22 atoms, 40 k-points, bands at 2 k-points): 13 s on 4 vCPUs (AMD EPYC).", "r²SCAN+SOC single point with band energies (22 atoms, 40 k-points, with a search for the band edges over many further k-points): 24 s on 16 vCPUs (AMD EPYC).", "Together these used 4.5 vCPU-hours and 3 s of an H100."]}}